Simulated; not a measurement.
{"formula": "GaAs", "crystal": "GaAs", "space_group": "F-43m", "property": "how much a point defect lowers the lattice thermal conductivity", "of": {"defect": "F on As's site", "site": "4c (0.25, 0.25, 0.25)", "charge": 2, "unpaired_electrons": 0, "guest's_distance_from_that_site_in_r²SCAN_Å": 0.8, "masses_amu": {"F": 19.0, "As": 74.9}, "1e20_per_cm3_as_percent_of_the_atoms": 0.23}, "series": ["Defects on As's site in GaAs, at a charge of +2, as scatterers of heat", "F on As's site in GaAs, at each charge, as a scatterer of heat", "F on As's site in different crystals, at a charge of +2, as a scatterer of heat"], "method": {"programs": "VASP 6.6.1 for the forces, phono3py 4.13 for three-phonon scattering and the Boltzmann equation, FourPhonon 1.3 for four-phonon scattering, and our own scripts for the sum over the three lowest branches, isotope scattering (by Tamura's formula), relaxations, force constants and T-matrix", "steps": ["The defect's spin and starting structure were taken from a separate search of ours in VASP, among several structures. By that search's energies in r²SCAN, set against HSE06's band edges, this is its stable charge for Fermi levels from 0 to 0.44 eV above the valence-band top, in a gap of 1.36 eV.", "It was relaxed in r²SCAN in supercells of 64 and 216 sites, and from r²SCAN's structure in HSE06 and in PBEsol in 64, each at that method's own lattice constants, in a uniform background charge. Since one k-point can distort a defect in the small supercell, r²SCAN relaxed it there with 4 symmetric ones, and the force that one alone then leaves was taken out of the other two methods' relaxations. Its distances and stretching constants are given for the large supercell in r²SCAN, and for the small one in the other two.", "In each of those, force constants were calculated for the guest and its first neighbours, and for any far-moved or spin-bearing atoms and their neighbours, by moves of ±0.02 Å, with symmetry used for equivalent atoms. In r²SCAN's small supercell that was done for the nearest 19 atoms, out to about the second neighbours, and every method takes the outer ones' part from there. HSE06 and PBEsol take the change from the small supercell to the large one from r²SCAN. Further out, to about 11 Å, the change in the force constants comes from the defect's strain and the pure crystal's third-order constants.", "Each phonon's rate of scattering is the T-matrix's, which holds to all orders for one defect in an endless crystal (after Mingo and others, 2010). It's averaged over the defect's orientations, multiplied by the concentration, and added to the phonon's other rates. A rate that is given for a frequency is a weighted mean over the phonons within about 12% of it, each scaled to it as the fourth power (or within about 20% and as the square, for the pure crystal's). So near a sharp resonance it can be far from the rate at that very frequency. Mass and bonds interfere, so their separate parts don't add up to the whole. A resonance here is a frequency at which one scattering channel's phase shift rises through an odd multiple of π/2, where that channel scatters as strongly as it can. It may be sharp or very broad, and is counted only if the shift goes on by at least 0.1π before it falls back. The shifts are found with the crystal's spectrum smoothed over about 0.2% of its highest frequency, so a resonance that needs a sharper feature of that spectrum, such as a flat band's edge, isn't counted. In 200 tests on coarser grids of frequencies and wavevectors, 96% gave the same result within 3%. In the others the lowest resonance moved by up to 60%, or was found on only one grid.", "The pure crystal was relaxed in each method, at 0 K and with no thermal expansion. HSE06's was relaxed in r²SCAN with the hybrid's change in the forces and stress added, as found in a supercell of 64 atoms.", "Its harmonic force constants come from moving each atom by ±0.02 Å, in r²SCAN in a supercell of 216 atoms. HSE06's and PBEsol's are those, plus the method's own difference from r²SCAN in 64 atoms. Each supercell has one k-point, away from Γ, and a cutoff of 420 eV. The host's Ga has its d shell in the PAW core. The dipoles' long-range part has VASP's Born charges in PBEsol, and the electronic permittivity in r²SCAN from our DFT code. It's multiplied by 1.01 in HSE06 and 0.88 in PBEsol, as fitted to their distant force constants.", "Its third- and fourth-order constants were fitted to the forces in small, randomly shaken supercells, in r²SCAN and in PBEsol. HSE06 has no fit of its own. It takes r²SCAN's, with the third order multiplied by 1.03, the ratio of the two methods' cubic forces in one shaken supercell.", "The conductivity is the lattice's alone, with three-phonon, four-phonon and natural isotope scattering, and is a mean over directions unless one is named. Relaxation times were summed over a mesh of 29,791 wavevectors, except in the three lowest branches, which our own script summed over 6,000 distinct ones that crowd towards Γ. There the three- and four-phonon rates are interpolated, with the three-phonon ones near Γ calculated on meshes two and four times as fine. For longer waves than were calculated, both are taken to fall as the square of the frequency. What the full solution of the Boltzmann equation adds to the relaxation times' result was taken from a mesh of 9,261 wavevectors, and the tunnelling between branches was added."], "known_error": "This method missed our pass mark against measurements at 300 K. For 11 impurities that give few free carriers, r²SCAN's added thermal resistivity is typically off by a factor of 1.6, either way, where the mark was 1.5. The worst three are off by 2.5 to 3, and the conductivity itself typically by 22%. Of 21 pairs of their samples that differ clearly, 15 are in the right order. A twelfth impurity gave no result. It's much worse for dopants that give free carriers. For five in Si, 3C-SiC and GaN, the measured added resistivity is typically four times r²SCAN's, and can be far more, probably because the carriers' own scattering is left out. So these values aren't those of a crystal with that many free carriers. The change in the force constants is cut off beyond the nearest atoms, in every method alike. Against r²SCAN's own forces for a frozen sound wave, on ten dopants, that put the bonds' part of the scattering off by about 10% in the middle of the acoustic band, and by a typical factor of 1.5 (2.7 at worst) at the lowest frequencies tested, either way. Against published calculations of 12 defects, r²SCAN's added resistivity is within 40% for nine. For three shallow dopants it's about two to four times smaller than theirs, which we haven't explained."}, "results": {"r²SCAN": {"mean_conductivity_at_300_K_without_free_carriers_W_per_m_K": {"pure": 43.2, "1e17 per cm³": 43.0, "1e18 per cm³": 42.0, "1e19 per cm³": 35.2, "1e20 per cm³": 18.3, "1e21 per cm³": 6.83}, "defects_per_cm3_that_lower_it_by": {"a tenth": 4.5e+18, "half": 6.5e+19}, "with_1e20_defects_per_cm3": {"fall_at_300_K_percent": 58, "added_thermal_resistivity_at_300_K_m_K_per_kW": 32, "conductivity_at_300_K_with_part_of_the_scattering_W_per_m_K": {"the change of mass alone": 37.6, "the change of the bonds alone": 17.8}, "other_conductivities_W_per_m_K": {"at 200 K": {"pure": 70.5, "with_defects": 24.2}, "at 400 K": {"pure": 30.7, "with_defects": 14.9}, "at 600 K": {"pure": 19.0, "with_defects": 11.0}, "with boundaries that limit free paths to 20 nm, at 300 K": {"pure": 7.19, "with_defects": 4.82}, "with boundaries that limit free paths to 100 nm, at 300 K": {"pure": 16.6, "with_defects": 8.05}, "with boundaries that limit free paths to 1000 nm, at 300 K": {"pure": 31.2, "with_defects": 12.0}}, "below_which_half_of_the_heat_is_carried_by_relaxation_times_at_300_K": {"frequency_THz": {"pure": 1.8}, "free_path_nm": {"pure": 190}}, "mean_scattering_rates_of_phonons_at_300_K_per_ns": {"0.5 THz": {"by_the_defects": 0.19, "by_their_mass_alone": 0.0068, "by_their_bonds_alone": 0.19, "in_the_pure_crystal": 2.2}, "1 THz": {"by_the_defects": 4.1, "by_their_mass_alone": 0.12, "by_their_bonds_alone": 4.6, "in_the_pure_crystal": 4.8}, "1.5 THz": {"by_the_defects": 36, "by_their_mass_alone": 0.69, "by_their_bonds_alone": 63, "in_the_pure_crystal": 9.0}, "2 THz": {"by_the_defects": 89, "by_their_mass_alone": 3.7, "by_their_bonds_alone": 93, "in_the_pure_crystal": 30}, "3 THz": {"by_the_defects": 85, "by_their_mass_alone": 17, "by_their_bonds_alone": 75, "in_the_pure_crystal": 49}, "4 THz": {"by_the_defects": 98, "by_their_mass_alone": 5.7, "by_their_bonds_alone": 97, "in_the_pure_crystal": 85}}}, "lowest_resonance": {"frequency_THz": 3.8}, "the_guest's_neighbours": [{"to": "2 Ga", "distance_Å": 2.06, "stretching_constant_eV_per_Å2": 1.7}, {"to": "2 Ga", "distance_Å": 3.47, "stretching_constant_eV_per_Å2": -0.4}], "As's_neighbours_in_the_pure_crystal": [{"to": "4 Ga", "distance_Å": 2.46, "stretching_constant_eV_per_Å2": 5.9}], "principal_stiffnesses_against_moving_that_atom_alone_eV_per_Å2": {"F": [1.8, 3.0, 4.6], "As in the pure crystal": [11.4, 11.4, 11.4]}}, "HSE06": {"mean_conductivity_at_300_K_without_free_carriers_W_per_m_K": {"pure": 46.9, "1e17 per cm³": 46.8, "1e18 per cm³": 45.7, "1e19 per cm³": 38.3, "1e20 per cm³": 19.8, "1e21 per cm³": 7.41}, "defects_per_cm3_that_lower_it_by": {"a tenth": 4.6e+18, "half": 6.4e+19}, "with_1e20_defects_per_cm3": {"fall_at_300_K_percent": 58, "added_thermal_resistivity_at_300_K_m_K_per_kW": 29, "conductivity_at_300_K_with_part_of_the_scattering_W_per_m_K": {"the change of mass alone": 40.7, "the change of the bonds alone": 19.2}, "other_conductivities_W_per_m_K": {"at 200 K": {"pure": 76.5, "with_defects": 26.3}, "at 400 K": {"pure": 33.4, "with_defects": 16.2}, "at 600 K": {"pure": 20.8, "with_defects": 12.0}, "with boundaries that limit free paths to 20 nm, at 300 K": {"pure": 7.42, "with_defects": 4.98}, "with boundaries that limit free paths to 100 nm, at 300 K": {"pure": 17.3, "with_defects": 8.42}, "with boundaries that limit free paths to 1000 nm, at 300 K": {"pure": 33.3, "with_defects": 12.8}}, "below_which_half_of_the_heat_is_carried_by_relaxation_times_at_300_K": {"frequency_THz": {"pure": 1.8}, "free_path_nm": {"pure": 220}}, "mean_scattering_rates_of_phonons_at_300_K_per_ns": {"0.5 THz": {"by_the_defects": 0.17, "by_their_mass_alone": 0.0065, "by_their_bonds_alone": 0.17, "in_the_pure_crystal": 1.9}, "1 THz": {"by_the_defects": 3.5, "by_their_mass_alone": 0.11, "by_their_bonds_alone": 3.8, "in_the_pure_crystal": 4.4}, "1.5 THz": {"by_the_defects": 29, "by_their_mass_alone": 0.64, "by_their_bonds_alone": 47, "in_the_pure_crystal": 7.9}, "2 THz": {"by_the_defects": 85, "by_their_mass_alone": 3.3, "by_their_bonds_alone": 98, "in_the_pure_crystal": 27}, "3 THz": {"by_the_defects": 86, "by_their_mass_alone": 18, "by_their_bonds_alone": 78, "in_the_pure_crystal": 50}, "4 THz": {"by_the_defects": 100, "by_their_mass_alone": 5.8, "by_their_bonds_alone": 110, "in_the_pure_crystal": 70}}}, "lowest_resonance": {"frequency_THz": 3.5}, "the_guest's_neighbours": [{"to": "2 Ga", "distance_Å": 2.05, "stretching_constant_eV_per_Å2": 1.4}, {"to": "2 Ga", "distance_Å": 3.49, "stretching_constant_eV_per_Å2": -0.4}], "As's_neighbours_in_the_pure_crystal": [{"to": "4 Ga", "distance_Å": 2.45, "stretching_constant_eV_per_Å2": 6.1}], "principal_stiffnesses_against_moving_that_atom_alone_eV_per_Å2": {"F": [1.9, 3.1, 4.3], "As in the pure crystal": [11.9, 11.9, 11.9]}}, "PBEsol": {"mean_conductivity_at_300_K_without_free_carriers_W_per_m_K": {"pure": 36.9, "1e17 per cm³": 36.8, "1e18 per cm³": 35.8, "1e19 per cm³": 29.8, "1e20 per cm³": 16.1, "1e21 per cm³": 6.31}, "defects_per_cm3_that_lower_it_by": {"a tenth": 4.1e+18, "half": 6.8e+19}, "with_1e20_defects_per_cm3": {"fall_at_300_K_percent": 56, "added_thermal_resistivity_at_300_K_m_K_per_kW": 35, "conductivity_at_300_K_with_part_of_the_scattering_W_per_m_K": {"the change of mass alone": 32.9, "the change of the bonds alone": 16.0}, "other_conductivities_W_per_m_K": {"at 200 K": {"pure": 61.0, "with_defects": 21.8}, "at 400 K": {"pure": 26.2, "with_defects": 13.1}, "at 600 K": {"pure": 16.1, "with_defects": 9.51}, "with boundaries that limit free paths to 20 nm, at 300 K": {"pure": 6.14, "with_defects": 4.22}, "with boundaries that limit free paths to 100 nm, at 300 K": {"pure": 13.6, "with_defects": 6.87}, "with boundaries that limit free paths to 1000 nm, at 300 K": {"pure": 25.8, "with_defects": 10.2}}, "below_which_half_of_the_heat_is_carried_by_relaxation_times_at_300_K": {"frequency_THz": {"pure": 1.6}, "free_path_nm": {"pure": 250}}, "mean_scattering_rates_of_phonons_at_300_K_per_ns": {"0.5 THz": {"by_the_defects": 0.26, "by_their_mass_alone": 0.0084, "by_their_bonds_alone": 0.26, "in_the_pure_crystal": 1.9}, "1 THz": {"by_the_defects": 6.1, "by_their_mass_alone": 0.15, "by_their_bonds_alone": 7.2, "in_the_pure_crystal": 5.0}, "1.5 THz": {"by_the_defects": 56, "by_their_mass_alone": 1.0, "by_their_bonds_alone": 96, "in_the_pure_crystal": 11}, "2 THz": {"by_the_defects": 79, "by_their_mass_alone": 5.2, "by_their_bonds_alone": 76, "in_the_pure_crystal": 44}, "3 THz": {"by_the_defects": 81, "by_their_mass_alone": 21, "by_their_bonds_alone": 70, "in_the_pure_crystal": 70}, "4 THz": {"by_the_defects": 72, "by_their_mass_alone": 5.9, "by_their_bonds_alone": 71, "in_the_pure_crystal": 130}}}, "lowest_resonance": {"frequency_THz": 3.1}, "the_guest's_neighbours": [{"to": "2 Ga", "distance_Å": 2.05, "stretching_constant_eV_per_Å2": 2.0}, {"to": "2 Ga", "distance_Å": 3.47, "stretching_constant_eV_per_Å2": -0.3}], "As's_neighbours_in_the_pure_crystal": [{"to": "4 Ga", "distance_Å": 2.46, "stretching_constant_eV_per_Å2": 5.9}], "principal_stiffnesses_against_moving_that_atom_alone_eV_per_Å2": {"F": [1.5, 2.9, 4.8], "As in the pure crystal": [10.9, 10.9, 10.9]}}}, "agreement": "At 300 K, 1e20 of these defects per cm³ lower the mean conductivity by 58% in r²SCAN, 58% in HSE06 and 56% in PBEsol. So the methods agree closely on the added resistivity, whose largest value is 1.20 times the smallest. Beside that of the As that it replaces, the guest's mean stiffness is 72% lower in r²SCAN, 74% lower in HSE06 and 72% lower in PBEsol. In every method the change of the bonds alone scatters more than that of mass. The lowest resonance is at 3.8 THz in r²SCAN, 3.5 THz in HSE06 and 3.1 THz in PBEsol.", "structure": {"host": {"cell_in_Å": {"r²SCAN": {"a": 5.672}, "HSE06": {"a": 5.667}, "PBEsol": {"a": 5.683}}, "sites_in_r²SCAN": [["Ga", "4a", 0.0, 0.0, 0.0], ["As", "4c", 0.25, 0.25, 0.25]], "starting_structure": "a measured one from the Crystallography Open Database"}, "the_guest's_place_in_r²SCAN_as_fractions_of_the_cell": [0.25, 0.108, 0.25], "nearby_atoms_in_r²SCAN_in_Å_from_the_guest_with_x_along_a_and_y_in_the_plane_of_a_and_b": [["F", 0.0, 0.0, 0.0], ["Ga", -1.36, -0.75, -1.35], ["Ga", 1.35, -0.75, 1.36], ["Ga", 1.7, 2.5, -1.7], ["Ga", -1.7, 2.5, 1.7], ["As", -2.84, -2.06, 0.05], ["As", -0.05, -2.06, 2.84], ["As", 2.84, -2.06, -0.05], ["As", 0.05, -2.06, -2.84], ["As", -2.74, 0.79, -2.73], ["As", 2.73, 0.79, 2.74], ["Ga", -1.44, -3.51, 1.44], ["Ga", 1.44, -3.51, -1.44], ["As", 2.87, 0.77, -2.87], ["As", -2.87, 0.77, 2.87]]}, "notes": {"on all the methods": ["These values are for this defect alone, spread at random, with no clusters or precipitates. The higher concentrations may be far more than the crystal can dissolve.", "A charged defect comes with free carriers or with other defects that balance its charge, and their own scattering is left out, as is any heat that carriers conduct. For a shallow dopant, the free carriers can scatter more than the dopant does.", "The charge's pull on the ions is included only within the supercell. In 16 tests in r²SCAN, carrying it on to 11 Å by Coulomb's law typically raised the added resistivity by about 10% (from −4 to +21%), so it's probably a little low here, unless other charges screen that pull. The rates at the lowest frequencies typically rose by half, and at most nearly threefold, while some others fell. In 56 more tests it moved the lowest resonance by over 10% in about a tenth, and at most by a factor of two.", "In r²SCAN the guest has moved 0.8 Å off the site of the As that it replaces, so it isn't a plain substitution.", "Spin–orbit coupling is left out.", "In r²SCAN, the added resistivity at 1e20 per cm³ changes by 1.2% without the finest mesh of wavevectors, by relaxation times, and by 0.21% if the second neighbours' own force constants come from the strain alone.", "The pure crystal's own force constants and scattering rates were calculated once beforehand, in 113 core-hours, which the runs below leave out.", "VASP prints its BRMIX warning once in a charged cell's first, rough run, since that starts from neutral atoms' density. That one is harmless."]}, "run_times": ["r²SCAN relaxation in VASP, 2 runs (64 to 216 atoms): 394 to 955 s each on 32 vCPUs (AMD EPYC).", "r²SCAN relaxation in VASP (64 atoms): 74 s on 16 vCPUs (AMD EPYC).", "r²SCAN force constants in VASP (64 atoms): 1,780 s on 16 vCPUs (AMD EPYC).", "the change in the force constants, and the supercell's stability, 4 runs: 2 s each on 4 vCPUs (AMD EPYC, Intel Xeon).", "r²SCAN force constants in VASP, 5 runs (216 atoms): 1,115 to 2,218 s each on 32 vCPUs (AMD EPYC).", "the T-matrix, and the Boltzmann equation in phono3py, 3 runs: 278 to 399 s each on 16 vCPUs (AMD EPYC, Intel Xeon).", "the scattering's phase shifts, for any resonances, 3 runs: 87 to 100 s each on 16 vCPUs (AMD EPYC).", "HSE06 relaxation in VASP (64 atoms): 434 s on 16 vCPUs (AMD EPYC).", "HSE06 force constants in VASP, 2 runs (64 atoms): 990 to 2,591 s each on 16 vCPUs (AMD EPYC).", "PBEsol relaxation in VASP (64 atoms): 100 s on 16 vCPUs (Intel Xeon).", "PBEsol force constants in VASP (64 atoms): 779 s on 16 vCPUs (AMD EPYC)."]}